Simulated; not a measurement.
{"formula": "RbNaIn2I6", "space_group": "R3", "property": "relaxed structure and formation energy", "method": {"name": "r²SCAN+rVV10", "program": "our DFT code"}, "notes": ["The values with spin–orbit coupling rest on a further run, with no atom moved. All the others leave it out. In our tests on six compounds, our DFT code and VASP differed by 0.01 eV per atom on average in the coupling's effect on the formation energy.", "The hull is built from a list of measured and predicted phases of these elements, in the same method. Most of those were relaxed by a learned potential and then loosely by DFT, which in a few left the potential's cell as it was.", "A label such as In1 counts that element's sites, in the structure's order.", "The formation energy is relative to bcc Rb, bcc Na, fcc In and solid I₂.", "Our list of phases has no other structure of this formula, so none was compared."], "caution": "Some of these results are doubtful; see the notes after them.", "structure": {"cell": {"a": 8.401, "c": 20.633}, "sites": [["Rb", "3a", 0, 0, 0], ["Na", "3a", 0, 0, 0.4927], ["In", "3a", 0, 0, 0.291], ["In", "3a", 0, 0, 0.7928], ["I", "9b", 0.0308, 0.4212, 0.0467], ["I", "9b", 0.0544, 0.6882, 0.8791]], "relaxed_in": "r²SCAN+rVV10", "before_relaxation": {"source": "a calculated one from the Alexandria database", "space_group": "R3", "cell": {"a": 8.555, "c": 21.232}, "sites": [["Rb", "3a", 0, 0, 0], ["Na", "3a", 0, 0, 0.4898], ["In", "3a", 0, 0, 0.2903], ["In", "3a", 0, 0, 0.7908], ["I", "9b", 0.0348, 0.4236, 0.0467], ["I", "9b", 0.0565, 0.6915, 0.8807]]}}, "values": {"formation_energy_eV_per_atom": -0.935, "energy_above_hull_meV_per_atom": 75, "cohesive_energy_eV_per_atom": 2.53, "band_gap_eV": 0.78, "gap_is_direct": false, "least_direct_gap_eV": 1.07, "density_g_per_cm3": 4.34, "volume_Å3_per_atom": 42.04, "magnetic_order": "none", "formation_energy_with_spin_orbit_eV_per_atom": -0.923, "band_gap_with_spin_orbit_eV": 0.76, "least_direct_gap_with_spin_orbit_eV": 1.04, "dimensions_of_bonding": 3, "is_polar": true, "nearest_neighbours_Å": {"In–I": 2.93, "Na–I": 3.3, "Rb–I": 3.55}, "neighbours": {"Rb": "6 I (3 at 3.55 and 3 at 3.81 Å)", "Na": "6 I (3 at 3.30 and 3 at 3.31 Å) [NaI₆ octahedron, angles 76 to 110°]", "In1": "6 I (3 at 2.93 and 3 at 2.97 Å) [InI₆ octahedron, angles 86 to 95°]", "In2": "6 I (3 at 3.21 and 3 at 3.38 Å) [InI₆ octahedron, angles 81 to 96°]", "I1": "2 In at 2.97 and 3.21 Å, 1 Na at 3.30 Å and 1 Rb at 3.55 Å", "I2": "2 In at 2.93 and 3.38 Å, 1 Na at 3.31 Å and 1 Rb at 3.81 Å"}, "lowest_mixture_of_other_formulas": [{"formula": "RbInI4", "space_group": "R3c", "share_of_atoms": 0.6, "formation_energy_eV_per_atom": -1.017, "structure_is_from": "the Materials Project"}, {"formula": "InI", "space_group": "Cmcm", "share_of_atoms": 0.2, "formation_energy_eV_per_atom": -0.522, "structure_is_from": "the Materials Project"}, {"formula": "NaI", "space_group": "Fm-3m", "share_of_atoms": 0.2, "formation_energy_eV_per_atom": -1.472, "structure_is_from": "the Materials Project"}], "energy_above_that_mixture_meV_per_atom": 75}, "notes_on_the_results": {"notes": ["DFT reaches this structure both by itself and after a learned potential has taken the relaxation's first steps. No distortion of lower symmetry was looked for, except any that an order of spins or orbitals brings, so the crystal may be unstable against one.", "Through its 6 I, Na shares a face with 1 In, edges with 3 In, and corners with 3 In. Through its 6 I, In1 shares a face with 1 Na, and corners with 3 Na and 6 In (In–I–In 140 to 149°). Through its 6 I, In2 shares edges with 3 Na, and corners with 6 In (In–I–In 140 to 149°). That count leaves out Rb.", "No moments survive from a start with parallel spins.", "The band gap is indirect, from the zone-boundary point k = (0, 0.5, 1) to the zone-boundary point k = (0.5, 0, 0.5). The least direct gap lies at the zone-boundary point k = (0.5, 0, 0.5). Here k is in the reciprocal axes of the conventional cell.", "At its size, the gap in r²SCAN+rVV10 is typically 20 to 40% too narrow, by our tests, and can be under half the real one."], "on_the_method": {"known_error": "On compounds with a large volume per atom in our tests, it missed measured formation enthalpies by 0.06 eV per atom and volumes by 1.7% on average. Its competing phases and elements may have used any of our builds. Put on one zero, their energies agreed within 0.13 meV per atom in nine of ten, but about one magnetic run in fifty ended in another state."}}, "run_times": {"relaxation_and_ground_state": ["The learned potential PET-MAD, first guess at the structure, which DFT may not use (10 atoms): 15 s on 4 vCPUs (AMD EPYC).", "Our DFT code, r²SCAN+rVV10 single point, 3 runs (10 atoms, 3×3×3 k-mesh): from 10 s to 33 s (spin-polarised) on 4 vCPUs (Intel Xeon), summing to 63 s.", "Our DFT code, r²SCAN+rVV10 relaxation, 3 runs (10 atoms): from 11 s (3×3×3 k-mesh, 6 steps) to 91 s (50 k-points, 9 steps) on 16 vCPUs (Intel Xeon), summing to 1.9 min.", "Our DFT code, r²SCAN+rVV10 relaxation (10 atoms, 16 k-points, 8 steps): 30 s on 4 vCPUs (Intel Xeon).", "Our DFT code, r²SCAN+rVV10 single point with band energies, 2 runs (10 atoms, 4×4×4 k-mesh): 15 s (bands at 39 k-points) and 19 s (bands at 72 k-points) on 16 vCPUs (Intel Xeon).", "Our DFT code, r²SCAN+rVV10+SOC single point with band energies (10 atoms, 3×3×3 k-mesh, bands at 8 k-points): 8 s on 16 vCPUs (AMD EPYC).", "Together these used 49 vCPU-minutes."]}}